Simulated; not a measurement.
{"formula": "GaOF", "space_group": "Pmmn", "property": "refractive index and optical absorption", "method": {"name": "r²SCAN+rVV10 by independent particles, moved to HSE06's gap, without excitons, local fields, phonons or spin–orbit coupling", "program": "dft", "known_error": "In our tests on 54 crystals with direct gaps over 1.2 eV, it missed the refractive index measured below the gap by 3% on average, while Abbe numbers were about a quarter too high, and absorption near the edge was often only half the measured."}, "notes": ["Local fields would lower the index and the absorption most for light polarised perpendicular to its layers. In our tests on four layered semiconductors, that index less the one within the layers was 0.2 to 0.6 too high, so a large birefringence may be half the real one, and a small one many times too small or of the wrong sign.", "The remaining notes are on the crystal's structure and ground state.", "The gap in r²SCAN+rVV10 is typically 20 to 30% too narrow, by our tests."], "caution": "The crystal's structure or ground state is in some doubt; see the notes after the results.", "structure": {"origin_choice": 2, "cell": {"a": 2.99, "b": 3.767, "c": 5.652}, "sites": [["Ga", "2a", 0.25, 0.25, 0.1579], ["O", "2b", 0.25, 0.75, 0.0873], ["F", "2b", 0.25, 0.75, 0.6277]], "relaxed_in": "r²SCAN+rVV10", "starting_structure": "a guess, made by putting other elements into a known structure and scaling its cell"}, "values": {"refractive_index_at_long_wavelengths": 1.69, "electronic_permittivity": 2.86, "refractive_index_at_589_nm": 1.71, "refractive_index_at_589_nm_by_polarisation": {"along a": 1.72, "along b": 1.73, "along c": 1.67}, "birefringence_at_long_wavelengths": 0.065, "birefringence_at_589_nm": 0.07, "abbe_number": 62, "onset_of_direct_absorption_at_1_per_μm_eV": 5.17, "onset_above_band_gap_eV": 0.09, "onset_of_direct_absorption_at_10_per_μm_eV": 6.58, "direct_absorption_at_589_nm_per_μm": 0, "efficiency_of_an_ideal_solar_cell_0.5_μm_thick_by_direct_absorption_percent": 0.0}, "ground_state": {"method": "r²SCAN+rVV10", "program": "dft", "energy_above_hull_meV_per_atom": 64, "magnetic_order": "none"}, "notes_on_the_results": {"notes": ["Every transition is moved up by 1.18 eV, which makes the least direct gap 5.08 eV, as in HSE06. That is also its band gap.", "The transition across r²SCAN+rVV10's least direct gap, at Γ, is allowed: its Kane energy 2|p|²/m is 1.48 eV, as a mean over polarisations (4.4 along a, 0.00 along b and 0.00 along c).", "Some polarisation reaches 1 per μm at 5.09 eV, and at 6.47 eV all of them do, a spread of 1.38 eV. By axis, it is first reached at 5.09 eV along a, 6.38 eV along b and 6.47 eV along c.", "Up to 12 eV, the mean ε₂, smoothed by 0.1 eV, has a peak of 2.4 at 10.6 eV.", "The onsets share the error of HSE06's gap. In our tests on crystals other than halides to which it gave 4 to 6 eV, HSE06 missed 14 measured band gaps by 0.4 eV on average, nearly always too narrow, and 28 edges of absorption by as much, either way.", "The remaining notes are on the crystal's structure and ground state.", "The crystal's relaxation moved far from the starting structure.", "Another structure of this formula, one from OQMD in space group P4_12_12, lies 48 meV per atom below the crystal."]}, "run_times": {"this_property": ["HSE06 single point with band energies (6 atoms, 108 k-points, bands at 4 k-points): 7 s on 16 vCPUs (AMD EPYC).", "r²SCAN+rVV10 single point with independent-particle optics (6 atoms, 240 k-points, 120-point k-mesh for the optics, 42 bands, k·p interpolation between the k-points): 28 s on 4 vCPUs (Intel Xeon).", "r²SCAN+rVV10 single point with independent-particle optics (6 atoms, 240 k-points, 1 k-point for the optics, 11 empty bands): 10 s on 4 vCPUs (Intel Xeon).", "Together these used 4.4 vCPU-minutes."]}}